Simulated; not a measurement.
{"formula": "GaTe", "space_group": "C2/m", "property": "orbital make-up of the electronic states", "method": {"name": "r²SCAN+rVV10, with Löwdin's projections of the states", "program": "our DFT code", "known_error": "In our tests on 61 crystals, our DFT code and VASP agreed within 0.05 eV on a centre and 1 point on a share nine times in ten, but another choice of orbitals often changes a share by 10 to 60% of itself, and typically moves a centre by 0.1 eV, or by 0.3 for an early metal's d and 0.7 for a metal's p."}, "notes": ["Our DFT code projects the states on free atoms' orbitals, made orthogonal by Löwdin's method, and our own script averages over energy, so counts and shares are approximate.", "A shell's centre is the mean energy of the middle 80% of its filled states, over all its element's atoms, and its marks are the means around their 10% and 90% points. Its count includes its share of the bonds, so a formally empty shell has one too.", "Energies are from the valence-band top, and states are counted down to −17 eV. A shell may have gaps between its marks, so its centre is a mean and needn't be a level. Weight in a distant band can pull a mark far out, and the centre too.", "The shares of the highest filled and the lowest empty state are means over any states that are degenerate with them. Those within 0.3 eV can differ, since a flatter band nearby can outweigh that state.", "The rest of the states lies in shells that aren't named, such as most elements' outer s, or in no orbital, as between the atoms.", "These states are calculated without spin–orbit coupling, which would split Te 5p.", "The remaining notes are on the crystal's structure and ground state.", "A crystal with this formula and space group has been made, but this one began from another, predicted structure, and needn't have the same arrangement of atoms.", "Without spin–orbit coupling, a narrow gap in r²SCAN+rVV10 of a compound of Sb, Te, Hg or Tl can be too wide as well as too narrow."], "structure": {"cell": {"a": 10.175, "b": 4.069, "c": 6.975, "beta": 114.9}, "sites": [["Ga", "4i", 0.129, 0, 0.047], ["Te", "4i", 0.2108, 0, 0.7238]], "relaxed_in": "r²SCAN+rVV10", "starting_structure": "a calculated one from the Alexandria database"}, "values": {"filled_shells": {"Ga 4s": {"electrons_per_atom": 1.2, "centre_eV": -6.84, "lower_mark_eV": -11.4, "upper_mark_eV": -3.5}, "Ga 4p": {"electrons_per_atom": 1.9, "centre_eV": null, "lower_mark_eV": null, "upper_mark_eV": -1.5}, "Te 5s": {"electrons_per_atom": 1.7, "centre_eV": -11.26, "lower_mark_eV": -12.6, "upper_mark_eV": -6.3}, "Te 5p": {"electrons_per_atom": 4.2, "centre_eV": -2.86, "lower_mark_eV": -6.0, "upper_mark_eV": -1.3}}, "shares_within_0.3_eV_of_the_valence_band_top_percent": {"Te 5p": 74, "Ga 4p": 17, "Ga 4s": 6, "Te 5s": 1, "the rest": 3}, "shares_within_0.3_eV_of_the_conduction_band_bottom_percent": {"Te 5p": 39, "Ga 4s": 39, "Ga 4p": 14, "Te 5s": 2, "the rest": 6}, "shares_of_the_highest_filled_state_percent": {"Te 5p": 80, "Ga 4p": 9, "Ga 4s": 7, "the rest": 3}, "shares_of_the_lowest_empty_state_percent": {"Te 5p": 47, "Ga 4s": 35, "Ga 4p": 13, "Te 5s": 2, "the rest": 3}}, "ground_state": {"method": "r²SCAN+rVV10", "program": "our DFT code", "energy_above_hull_meV_per_atom": 89, "magnetic_order": "none"}, "notes_on_the_results": {"notes": ["Part of Ga 4p lies far down, among the s bands, which pull its lower mark down to −11.7 eV, and can pull its centre too, which comes out at −4.50 eV, so neither is given as a value.", "The remaining notes are on the crystal's structure and ground state.", "The crystal lies 89 meV per atom above another structure of this formula, a measured one (COD 2107252) in space group C2/m too but with its atoms arranged differently."]}, "run_times": {"this_property": ["Our DFT code, r²SCAN+rVV10 single point with density of states (4 atoms, 320 k-points, 2,025-point k-mesh for the density of states): 17 s on 16 vCPUs (AMD EPYC)."]}}